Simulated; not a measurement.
{"formula": "Na2Ge3P3", "space_group": "C2/m", "property": "self-trapping of a carrier as a small polaron", "of": {"carrier": "electron"}, "method": {"name": "r²SCAN supercell at one k-point, searched from several distortions in PBEsol, with the carrier's self-interaction avoided by taking its energy from an orbital of the distorted, neutral cell and its forces from a run with a twentieth of it", "program": "VASP 6.6.1, with our DFT code for the permittivities", "known_error": "In 34 cases in oxides and halides, of which only three were free holes, it agreed with measurement on whether a carrier traps itself."}, "notes": ["A starting distortion around a single atom was calculated for Ge, and for no other element.", "Only a few of the crystal's bonds and sites were distorted, so a trap elsewhere isn't ruled out.", "The remaining notes are on the crystal's structure and ground state.", "The gap in r²SCAN is typically 20 to 30% too narrow, by our tests."], "structure": {"cell": {"a": 17.614, "b": 3.615, "c": 11.374, "beta": 93.06}, "sites": [["Na", "4i", 0.1531, 0, 0.0345], ["Na", "4i", 0.1674, 0, 0.3608], ["Ge", "4i", 0.01, 0, 0.207], ["Ge", "4i", 0.0433, 0, 0.5885], ["Ge", "4i", 0.3273, 0, 0.2376], ["P", "4i", 0.2522, 0, 0.804], ["P", "4i", 0.373, 0, 0.4373], ["P", "4i", 0.4356, 0, 0.1288]], "relaxed_in": "r²SCAN", "starting_structure": "a calculated one from the Open Quantum Materials Database"}, "values": {"trapping_energy_eV": 0.0}, "ground_state": {"method": "r²SCAN", "program": "our DFT code", "energy_above_hull_meV_per_atom": 0, "magnetic_order": "none"}, "notes_on_the_results": {"notes": ["The supercell has 48 atoms, and its images lie 10.3 Å apart. In that cell, at one mean-value k-point, away from Γ, VASP relaxed seven starting distortions with PBEsol, in which none bound the electron, and then the likeliest of them with r²SCAN. In r²SCAN, at that k-point, the undistorted cell's lowest empty orbital is 61% on Ge, 33% on P and 6% on Na, counting only what lies within spheres about the atoms, which would miss much of it if it is s-like.", "No self-trapped electron was found. From the likeliest starting structure it spread too far to count as localised in both functionals, even when the forces that it exerts on the atoms were artificially increased. So the trapping energy is given as 0. A large polaron, wider than the cell, isn't ruled out."]}, "run_times": {"this_property": ["Our DFT code, r²SCAN single point (16 atoms, 48 k-points): 19 s on 4 vCPUs (Intel Xeon).", "Our DFT code, r²SCAN DFPT Γ-point phonons, permittivity and Born charges with their ground state (16 atoms, 60 k-points, further k-points of its own for the field's response): 80 s on 16 vCPUs (AMD EPYC).", "pydefect, finite-size charge corrections: 3 s on 4 vCPUs (AMD EPYC)."]}}